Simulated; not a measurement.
{"formula": "Co2Al5", "space_group": "P6_3/mmc", "property": "sound speeds, the Debye temperature, and rough estimates of the thermal conductivity", "method": {"name": "Christoffel's equation for sound, starting from the crystal as relaxed in rVV10", "program": "VASP 6.6.1", "run_in": "rVV10", "by_quantity": ["Debye temperature, longitudinal speed of sound, transverse speed of sound: rVV10, from the elastic constants"], "in_general": "The elastic constants, from strained cells in the ground state's own method, give the speeds and the Debye temperature. Cahill's model gives the conductivity of a glass, and Slack's formula a rough one for the crystal, with no scattering calculated and the anharmonicity guessed from Poisson's ratio. In our test on 51 measured crystals, with r²SCAN's elastic constants, Slack's was typically off by a factor of 2.6, either way. The ground state's own program gives the stresses. Our own scripts fit the elastic constants to them, and apply the published formulas."}, "structure": {"cell": {"a": 7.683, "c": 7.61}, "sites": [["Co", "2c", "1/3", "2/3", 0.25], ["Co", "6h", 0.873, 0.746, 0.25], ["Al", "2a", 0, 0, 0], ["Al", "6h", 0.5316, 0.0632, 0.25], ["Al", "12k", 0.1942, 0.3884, 0.0594]], "relaxed_in": "rVV10", "starting_structure": "a measured one from the Crystallography Open Database"}, "values": {"longitudinal_sound_speed_of_a_polycrystal_in_km/s": 7.41, "shear_sound_speed_of_a_polycrystal_in_km/s": 4.39, "Debye_mean_of_the_sound_speeds_in_km/s": 4.86, "highest_sound_speed_in_any_direction_in_km/s": 7.77, "lowest_sound_speed_in_any_direction_in_km/s": 4.05, "acoustic_impedance_of_a_polycrystal_in_MRayl": 32.0, "Debye_temperature_from_the_elastic_constants_in_K": 602, "least_lattice_thermal_conductivity_at_300_K_by_Cahill's_model_in_W/(m_K)": 1.24, "lattice_thermal_conductivity_at_300_K_by_Slack's_formula_in_W/(m_K)": null}, "notes_on_the_results": {"notes": ["Sound, from the elastic constants by VASP's rVV10: in a polycrystal 7.41 km/s lengthwise and 4.39 in shear, from a bulk modulus of 126 GPa, a shear modulus of 83.3 GPa and a density of 4.32 g/cm³. Its acoustic impedance is 32.0 MRayl.", "The three waves' speeds in km/s are 7.21, 4.62 and 4.05 along a; 7.77, 4.62 and 4.62 along c. Over all directions they range from 4.05 to 7.77.", "Debye temperature: 602 K, from a mean speed of 4.86 km/s, which is over the single crystal's directions and weights the slowest waves most.", "Cahill's model gives 1.24 W/(m K) at 300 K for the conductivity that its lattice would have as a glass, which is roughly the least that it could have.", "In rVV10 it is a metal, whose electrons carry and scatter heat, so Slack's estimate is left out."]}, "run_times": {"this_calculation": ["The learned potential PET-OMat, finite-difference Hessian to precondition DFT's relaxation, 4 runs (28 atoms): 8 to 11 s each on 4 vCPUs (Intel Xeon), summing to 38 s.", "VASP, rVV10 relaxation in a fixed cell for the elastic constants, 4 runs (28 atoms, 8×8×8 k-mesh): from 14 min (2 steps) to 2.1 h (8 steps) on 32 vCPUs, summing to 3.4 h.", "Together these used 109 vCPU-hours."]}}